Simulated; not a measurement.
{"formula": "Tm3Rh4Ge13", "space_group": "Pm-3n", "property": "electric field gradients and quadrupole couplings", "method": {"name": "r²SCAN", "program": "our DFT code", "known_error": "In our tests on 74 crystals, 83 quadrupole couplings of various elements lay typically 10% from the measured ones, and within 25% four times in five, though small ones can be far off."}, "notes": ["The gradients are for atoms at rest. Vzz is the tensor's principal value of largest size. A coupling is the size of eQVzz/h, for the isotope's tabulated quadrupole moment Q (Stone, IAEA, INDC(NDS)-0833, 2021). A site's number counts its element's sites in the structure's order.", "In our tests on five metals of lanthanides with 4f in the core, each relaxed in both codes, our DFT code's and VASP's gradients at atoms other than the lanthanide and Pt differed by up to a quarter, and small ones and their asymmetries by more.", "Any hyperfine field from the 4f moments of Tm is left out.", "The remaining notes are on the crystal's structure and ground state.", "Tm is calculated as trivalent, with its 4f electrons held in the core, so their moment and levels are left out. Its PAW file is pslibrary's, regenerated with an added f projector that was set by agreement with VASP."], "caution": "Some of these results are doubtful; see the notes after them.", "structure": {"cell": {"a": 8.913}, "sites": [["Tm", "6c", 0.25, 0, 0.5], ["Rh", "8e", 0.25, 0.25, 0.25], ["Ge", "2a", 0, 0, 0], ["Ge", "24k", 0, 0.1462, 0.3104]], "relaxed_in": "r²SCAN", "starting_structure": "a calculated one from the Materials Project"}, "values": {"sites": {"Tm": {"Vzz_1e21_V_per_m2": null}, "Rh": {"Vzz_1e21_V_per_m2": 1.83, "asymmetry": 0.0}, "Ge1": {"Vzz_1e21_V_per_m2": 0.0}, "Ge2": {"Vzz_1e21_V_per_m2": 13.4, "asymmetry": 0.74, "Vzz_axis": "at 90° to its shortest bond (to Rh)", "isotope": "73Ge", "quadrupole_coupling_size_MHz": 63.7, "highest_NQR_line_MHz": 10.1}}}, "ground_state": {"method": "r²SCAN", "program": "our DFT code", "energy_above_hull_meV_per_atom": 77, "magnetic_order_without_4f_moments": "none"}, "notes_on_the_results": {"notes": ["In 10²¹ V/m², Vzz comes out as +13.0 (asymmetry 0.00) at Tm. That isn't given as a value, since the 4f electrons are frozen as a round shell, which leaves out their own gradient.", "By Löwdin's projections, Ge2's p orbital along the axis of Vzz holds 0.76 electrons, and the two across it 0.96 each on average. These counts move charge from anions to cations, so they compare only between sites with like neighbours, and to about 0.03 electron. In our tests such counts followed large changes of a gradient, but not always those of about 10%.", "At Rh, a coarser mesh of k-points may change the gradient by up to a quarter, or by 0.04 × 10²¹ V/m² where it is small."]}, "run_times": {"this_property": ["Our DFT code, r²SCAN single point with electric field gradients, 2 runs (40 atoms): 25 s (128 k-points) and 26 s (5×5×5 k-mesh) on 16 vCPUs (Intel Xeon).", "Our DFT code, r²SCAN single point (40 atoms, 128 k-points): 32 s on 16 vCPUs (AMD EPYC).", "Together these used 22 vCPU-minutes."]}}